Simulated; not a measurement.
{"formula": "PdSi", "space_group": "Pnma", "property": "a calculation that gave no result", "of": {"calculation": "a search for hops in a learned potential", "settings": {"ion": "Pd", "by": "vacancy"}}, "method": {"name": "a search for hops in a learned potential, for the crystal as relaxed in r²SCAN", "program": "UPET 0.3.1, and the DFT code"}, "structure": {"cell": {"a": 5.582, "b": 3.451, "c": 6.132}, "sites": [["Pd", "4c", 0.0029, 0.25, 0.1912], ["Si", "4c", 0.1761, 0.25, 0.5723]], "relaxed_in": "r²SCAN", "starting_structure": "a measured one from the Crystallography Open Database"}, "ground_state": {"method": "r²SCAN", "program": "dft", "energy_above_hull_meV_per_atom": 2, "magnetic_order": "none"}, "notes_on_the_results": {"notes": ["No barrier is given for Pd by vacancies, since the lowest path that was found between Pd's own sites needs a hop of 2.91 Å, while Si's lie 2.44 Å from them, so that a cycle of jumps through those, which isn't tried, may be lower. So DFT had no sound path to calculate. The search ran in the learned potential PET-MAD, in a supercell of 64 atoms that repeats every 10.8 Å, with the crystal's lattice held. The vacancy and its saddles were then relaxed again in a cell of 256 atoms (16.6 Å), whose energies are given. Energies are counted from the vacancy's lowest form. The lowest hops are one of 2.91 Å, with its saddle at 1.52 eV; one of 2.88 Å in the ac plane, at 2.06 eV; one of 4.16 Å, at 3.07 eV. Of 4 candidate hops, 3 were followed to a saddle. As the potential relaxes them, without DFT, the hops that it followed to a saddle cross the crystal along b at 1.52 eV, which fails a check and may be far off. That figure doesn't count as a value. Every barrier, place, length and energy here, but the perfect crystal's, comes from structures that the learned potential relaxed and DFT didn't. Within one search, any second potential only recalculates the energies, with no atom moved, and its figures aren't given here."]}, "run_times": {"this_calculation": ["The learned potential PET-MAD, relaxations and nudged elastic bands for a vacancy's hops, then single points of the smaller cell in PET-OMat (63 atoms, at least 3 paths, minima and saddles relaxed again with 255 atoms): 3.6 min on 16 vCPUs (Intel Xeon)."]}}